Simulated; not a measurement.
{"formula": "Ba2BiAt", "space_group": "R-3m", "property": "orbital make-up of the electronic states", "method": {"name": "r²SCAN+rVV10, with Löwdin's projections of the states", "program": "our DFT code", "known_error": "In our tests on 61 crystals, our DFT code and VASP agreed within 0.05 eV on a centre and 1 point on a share nine times in ten, but another choice of orbitals often changes a share by 10 to 60% of itself, and typically moves a centre by 0.1 eV, or by 0.3 for an early metal's d and 0.7 for a metal's p."}, "notes": ["Our DFT code projects the states on free atoms' orbitals, made orthogonal by Löwdin's method, and our own script averages over energy, so counts and shares are approximate.", "A shell's centre is the mean energy of the middle 80% of its filled states, over all its element's atoms, and its marks are the means around their 10% and 90% points. Its count includes its share of the bonds, so a formally empty shell has one too.", "Energies are from the valence-band top, and states are counted down to −17 eV. A shell may have gaps between its marks, so its centre is a mean and needn't be a level. Weight in a distant band can pull a mark far out, and the centre too.", "The shares of the highest filled and the lowest empty state are means over any states that are degenerate with them. Those within 0.3 eV can differ, since a flatter band nearby can outweigh that state.", "The rest of the states lies in shells that aren't named, such as most elements' outer s, or in no orbital, as between the atoms. Most metals' empty p shells aren't projected on, so their neighbours' counts and shares take in part of that weight.", "The empty d shell of Ba is projected on for the shares, and not for the counts.", "The d shell of Ba is wide enough to take in part of the neighbours' states, so its weight in the filled states can be too high.", "These states are calculated without spin–orbit coupling, which would split At 6p, Ba 5p and Bi 6p, and could mix or swap the make-up of the band edges.", "The remaining notes are on the crystal's structure and ground state.", "Nearly all the compounds of At from which the hull is built are copies of like elements' compounds, so a missing competing phase is likelier than usual.", "Spin–orbit coupling, left out unless a result names it, is strong in At. In our r²SCAN tests it raised four astatides' formation energies by 0.2 eV per At atom, lowered KAtF₄'s by as much, and narrowed the astatides' gaps by up to 0.9 eV.", "The ground state's two gaps alone don't show whether spin–orbit coupling has inverted the bands.", "Without spin–orbit coupling, the gap in r²SCAN+rVV10 of a compound of Pb, Bi or Po can be far wider than the real one, as it is in PbTe and Bi₂Te₃.", "With spin–orbit coupling a gap in r²SCAN+rVV10 is usually too narrow, unless the bands are inverted, so it needn't be nearer the real one than the gap without."], "structure": {"cell": {"a": 5.129, "c": 25.035}, "sites": [["Ba", "6c", 0, 0, 0.261], ["Bi", "3a", 0, 0, 0], ["At", "3b", 0, 0, 0.5]], "relaxed_in": "r²SCAN+rVV10", "starting_structure": "a guess, made by putting other elements into another crystal's structure, with its cell estimated from like compounds, by learned potentials and a fit to DFT's volumes"}, "values": {"filled_shells": {"Ba 5p": {"electrons_per_atom": 6.0, "centre_eV": -13.45, "lower_mark_eV": -13.6, "upper_mark_eV": -13.4}, "Bi 6s": {"electrons_per_atom": 1.8, "centre_eV": -8.97, "lower_mark_eV": -9.7, "upper_mark_eV": -8.9}, "Bi 6p": {"electrons_per_atom": 5.0, "centre_eV": -0.45, "lower_mark_eV": -1.0, "upper_mark_eV": -0.1}, "At 6p": {"electrons_per_atom": 5.7, "centre_eV": -3.49, "lower_mark_eV": null, "upper_mark_eV": -3.2}}, "shares_within_0.3_eV_of_the_valence_band_top_percent": {"Bi 6p": 67, "Ba 5d": 29, "At 6p": 1, "the rest": 3}, "shares_within_0.3_eV_of_the_conduction_band_bottom_percent": {"Ba 5d": 92, "Bi 6p": 2, "At 6p": 1, "the rest": 5}, "shares_of_the_highest_filled_state_percent": {"Bi 6p": 65, "Ba 5d": 28, "At 6p": 5, "the rest": 2}, "shares_of_the_lowest_empty_state_percent": {"Ba 5d": 96, "the rest": 4}}, "ground_state": {"method": "r²SCAN+rVV10", "program": "our DFT code", "energy_above_hull_meV_per_atom": 0, "magnetic_order": "none"}, "notes_on_the_results": {"notes": ["Part of At 6p lies far down, among the s bands, which pull its lower mark down to −3.9 eV, so that isn't given as a value.", "The highest energy at which Ba 5p holds most of the states is −13.30 eV, and the next band begins 4.15 eV above that."]}, "run_times": {"this_property": ["Our DFT code, r²SCAN+rVV10 single point with density of states, 2 runs (4 atoms, 6×6×6 k-mesh, 13×13×13 k-mesh for the density of states): 11 to 15 s each on 16 vCPUs (AMD EPYC).", "Of these, the runs added for the analysis of the shells (methods run: r²SCAN+rVV10) used 2.9 vCPU-minutes.", "Of these, the runs added for the analysis of the band edges (methods run: r²SCAN+rVV10) used 4.0 vCPU-minutes.", "A calculation may also rest on runs that weren't added for it."]}}